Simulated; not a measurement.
{"formula": "Ba6PS2I3", "space_group": "C2/m", "property": "plasma frequency and Fermi velocity", "method": {"name": "r²SCAN+rVV10", "program": "The DFT code and BoltzTraP2 26.3.1", "known_error": "In our tests on 28 metals, its plasma frequencies missed the measured ones by 13% in the median and were mostly too high, most of all in the magnets Fe and FeSn, at 1.7 and 2.6 times the measured."}, "notes": ["BoltzTraP2 interpolated the bands from 150 irreducible k-points. The sums over the Fermi surface are at 300 K, without spin–orbit coupling. The plasma frequency is Drude's, unscreened. All electrons are taken to have one mean free path λ, which isn't calculated. Correlations that make electrons heavier are left out."], "structure": {"cell": {"a": 8.013, "b": 13.884, "c": 8.516, "beta": 108.2}, "sites": [["Ba", "4i", 0.2628, 0, 0.7928], ["Ba", "8j", 0.2351, 0.1658, 0.2072], ["P", "2a", 0, 0, 0], ["S", "4g", 0, 0.3331, 0], ["I", "2d", 0, 0.5, 0.5], ["I", "4h", 0, 0.1667, 0.5]], "relaxed_in": "r²SCAN+rVV10", "starting_structure": "a calculated one from the Alexandria database"}, "values": {"plasma_frequency_eV": 2.85, "rms_fermi_velocity_1e5_m_per_s": 5.34, "resistivity_times_mean_free_path_1e-16_ohm_m2": 33.9, "lowest_plasma_frequency_eV": 2.46, "highest_plasma_frequency_eV": 3.06, "resistivity_times_mean_free_path_along_best_axis_1e-16_ohm_m2": 30.5, "resistivity_times_mean_free_path_along_worst_axis_1e-16_ohm_m2": 40.7}, "ground_state": {"method": "r²SCAN+rVV10", "program": "dft", "energy_above_hull_meV_per_atom": 0, "magnetic_order": "none"}, "notes_on_the_results": {"notes": ["The plasma frequency is 3.06 eV along b, 2.98 at 11° from a and 2.46 at 11° from the normal to the ab plane, with a root mean square of 2.85. On their own k-mesh, these sums have 0.41 states per eV and atom at the Fermi level.", "The resistivity times λ is 30.5 × 10⁻¹⁶ Ω m² along b, 32.0 at 11° from a and 40.7 at 11° from the normal to the ab plane, with a harmonic mean of 33.9."]}, "run_times": {"this_property": ["r²SCAN+rVV10 single point with band energies, 3 runs (12 atoms, 108 k-points): from 22 s (bands at 55 k-points) to 72 s (bands at 320 k-points) on 16 vCPUs (Intel Xeon), summing to 2.0 min.", "BoltzTraP2, band interpolation and Boltzmann transport, 2 runs (12 atoms): 3 s (4 bands, 55 irreducible k-points) and 3 s (5 bands, 150 irreducible k-points) on 4 vCPUs (AMD EPYC).", "Together these used 33 vCPU-minutes."]}}